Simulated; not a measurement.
{"material": "amorphous Si₀.₈Nb₀.₂O₂.₁ on 4H-SiC", "family": "amorphous insulators on GaN and silicon carbide", "design": {"channel": "4H-SiC", "host": "Si", "guest": "Nb", "share": 0.2, "nitrogen": 0}, "what": "one cell of amorphous Si₀.₈Nb₀.₂O₂.₁", "formula": "Nb8O84Si32", "method": "Quenched from the melt with the learned potential PET-MAD, which also gave the vibrations, and relaxed with its cell in r²SCAN (our DFT code). The gap with vibrations is from one snapshot, so its difference from the gap at rest is noisy. A gap is at Γ. It passes over one filled level for every 20 anions, and up to as many empty ones that are spread over fewer than ten atoms. The optical permittivity is from r²SCAN in VASP.", "check_against_measurements": {"summary": "Barriers for holes were compared with 18 photoemission values from three groups, mostly of simple oxides on GaN. A change of insulator within one group's values was 0.63 eV off, against 1.03 eV for predicting no change, but among the metal oxides alone it was hardly better than predicting no change. Barriers for electrons failed the same check (1.6 eV off, no better than no change), and oxynitrides, the interface's own dipole and the other properties are unchecked.", "properties": {"barrier for holes": {"bar": "missed, with an error in a change of 0.63 eV, where 0.5 was allowed and predicting no change gives 1.03", "least_change_taken_as_resolved": "0.65 eV"}}, "failed": {"barrier for electrons": "an error in a change of 1.63 eV, against a bar of 0.50 and 1.60 for predicting no change"}}, "known_limit": "Against 12 measured cases on GaN and SiC, ten of this method's conduction edges were within about 0.8 eV, as often high as low. MgO's was about 3 eV too low, and that of an oxide of Al and Ti 1.5 eV too high. So a change in the barrier for electrons between insulators was no better than predicting none.", "caveats": ["By our own rule, a cell is partly crystallised if its cations' strongest Bragg peak is over half a perfect crystal's. Glassy ones have 0.15 to 0.4 of it, and some lie between.", "The hybrid's gaps of these glasses can miss those of real films by about 2 eV either way. Silica's is 9.9 eV against a measured 8.9 (Afanas'ev and Stesmans, 2000), and MgO's barriers on GaN are 2.3 eV for holes and 0.1 for electrons, against a measured 1.2 and 2.8 (Supardan and colleagues, 2019)."], "quench_ps": 13.8, "partly_crystallised": false, "density_g_cm3": 2.647, "optical_permittivity_zz": 2.505, "gap_ev": {"r2scan": 4.402, "hse06": 5.548, "dielectric_dependent_pbe0": 7.799, "dielectric_dependent_pbe0_with_vibrations": 7.427}, "cations": {"Nb": {"anions_around": 5.0, "median_bond_angstrom": 1.93}, "Si": {"anions_around": 4.0, "median_bond_angstrom": 1.621}}, "largest_force_left_ev_angstrom": 0.046, "structure_from_learned_potential": {"lattice_angstrom": [[12.318, 0.0, 0.0], [0.0, 12.318, 0.0], [0.0, 0.0, 12.318]], "sites_fractional": [["O", 0.8764, 0.8878, 0.9954], ["O", 0.3795, 0.9715, 0.4144], ["O", 0.2045, 0.0745, 0.5627], ["O", 0.1323, 0.5714, 0.0503], ["O", 0.9646, 0.5101, 0.6916], ["O", 0.7343, 0.1343, 0.3127], ["O", 0.3936, 0.822, 0.8438], ["Si", 0.3243, 0.3689, 0.6449], ["O", 0.5681, 0.4959, 0.2797], ["O", 0.573, 0.1097, 0.4273], ["O", 0.6871, 0.4695, 0.9533], ["O", 0.6884, 0.7133, 0.4883], ["O", 0.6278, 0.1762, 0.8417], ["O", 0.6168, 0.6107, 0.0989], ["Si", 0.2316, 0.3724, 0.874], ["O", 0.092, 0.9231, 0.9685], ["Si", 0.7324, 0.6847, 0.8091], ["Si", 0.2807, 0.7639, 0.8071], ["O", 0.0652, 0.8454, 0.5517], ["O", 0.1935, 0.8616, 0.7809], ["O", 0.0499, 0.0518, 0.1439], ["Si", 0.2769, 0.1677, 0.5058], ["Si", 0.3567, 0.9489, 0.2866], ["Si", 0.9278, 0.543, 0.898], ["Si", 0.6414, 0.2071, 0.3718], ["O", 0.0853, 0.7647, 0.3633], ["Si", 0.5638, 0.6147, 0.2189], ["O", 0.9903, 0.4034, 0.3577], ["O", 0.7028, 0.9874, 0.9091], ["Nb", 0.9965, 0.9192, 0.092], ["Si", 0.1543, 0.5997, 0.9243], ["Si", 0.1023, 0.713, 0.2452], ["O", 0.8119, 0.0946, 0.1171], ["O", 0.6388, 0.9439, 0.1572], ["O", 0.7766, 0.8093, 0.8199], ["O", 0.0719, 0.2523, 0.2727], ["Nb", 0.7591, 0.9956, 0.2385], ["O", 0.6486, 0.5056, 0.5355], ["O", 0.4459, 0.384, 0.1385], ["O", 0.3345, 0.3487, 0.9533], ["Si", 0.5132, 0.0861, 0.5388], ["O", 0.3597, 0.6481, 0.4047], ["Nb", 0.3405, 0.6475, 0.5629], ["O", 0.8862, 0.9217, 0.2131], ["O", 0.9181, 0.5638, 0.0303], ["O", 0.2266, 0.1921, 0.3853], ["Nb", 0.1424, 0.3451, 0.4035], ["O", 0.2565, 0.3354, 0.7509], ["O", 0.6914, 0.6565, 0.6882], ["O", 0.4997, 0.6456, 0.584], ["Si", 0.3433, 0.6917, 0.2822], ["Si", 0.5996, 0.0663, 0.9102], ["O", 0.8268, 0.6005, 0.8403], ["Si", 0.6665, 0.3533, 0.0111], ["Nb", 0.9693, 0.4984, 0.5539], ["O", 0.5857, 0.1481, 0.6315], ["O", 0.355, 0.8088, 0.5543], ["O", 0.5262, 0.8241, 0.4166], ["O", 0.1847, 0.6633, 0.5304], ["Si", 0.9785, 0.3429, 0.2411], ["O", 0.8405, 0.4164, 0.5268], ["O", 0.4783, 0.5173, 0.967], ["Si", 0.5523, 0.3809, 0.2181], ["Si", 0.9815, 0.0845, 0.7696], ["O", 0.0957, 0.4128, 0.5359], ["O", 0.2452, 0.179, 0.1347], ["O", 0.7195, 0.8911, 0.3537], ["O", 0.5603, 0.0919, 0.0344], ["Si", 0.0797, 0.728, 0.4896], ["Nb", 0.0706, 0.9991, 0.5378], ["O", 0.2264, 0.434, 0.3416], ["O", 0.3028, 0.6784, 0.7134], ["O", 0.5571, 0.2759, 0.2965], ["O", 0.1245, 0.3088, 0.9125], ["O", 0.2189, 0.5011, 0.8689], ["Si", 0.8127, 0.919, 0.8844], ["O", 0.0228, 0.4181, 0.1447], ["O", 0.4574, 0.9086, 0.0295], ["Nb", 0.5804, 0.2613, 0.725], ["O", 0.5461, 0.3198, 0.9617], ["Si", 0.407, 0.934, 0.9091], ["O", 0.9371, 0.4099, 0.8881], ["O", 0.1051, 0.0534, 0.8051], ["Si", 0.6291, 0.632, 0.5748], ["O", 0.2289, 0.7055, 0.9138], ["O", 0.8695, 0.2852, 0.1964], ["O", 0.2237, 0.6662, 0.235], ["O", 0.2889, 0.9943, 0.9147], ["O", 0.761, 0.2658, 0.9981], ["Si", 0.0192, 0.5444, 0.1119], ["O", 0.6296, 0.6649, 0.8913], ["O", 0.6568, 0.3698, 0.14], ["Si", 0.9942, 0.2921, 0.9033], ["O", 0.6813, 0.2952, 0.4623], ["O", 0.6344, 0.7033, 0.2835], ["Si", 0.7149, 0.3942, 0.5425], ["O", 0.0758, 0.8079, 0.1559], ["O", 0.0374, 0.6102, 0.8658], ["O", 0.4486, 0.3246, 0.6842], ["O", 0.2654, 0.2945, 0.5483], ["O", 0.0142, 0.6183, 0.2202], ["O", 0.9768, 0.0709, 0.6375], ["O", 0.4365, 0.6413, 0.205], ["O", 0.4001, 0.1486, 0.5388], ["Si", 0.4437, 0.3946, 0.0064], ["Si", 0.5232, 0.9892, 0.1108], ["O", 0.5069, 0.9624, 0.5769], ["Si", 0.6471, 0.785, 0.3858], ["Si", 0.8494, 0.2146, 0.0844], ["O", 0.4953, 0.0127, 0.8491], ["Nb", 0.1615, 0.122, 0.2281], ["O", 0.6887, 0.3473, 0.6686], ["O", 0.2362, 0.9931, 0.2672], ["O", 0.3587, 0.8216, 0.2662], ["O", 0.3339, 0.4891, 0.6001], ["O", 0.4453, 0.0142, 0.213], ["O", 0.8922, 0.9995, 0.8157], ["Si", 0.44, 0.883, 0.4941], ["Si", 0.1695, 0.9579, 0.8686], ["O", 0.9772, 0.6459, 0.5033], ["O", 0.962, 0.2103, 0.8033], ["Si", 0.6012, 0.5697, 0.976], ["O", 0.034, 0.0383, 0.4083], ["O", 0.96, 0.2261, 0.013]]}, "structure_after_r2scan": {"lattice_angstrom": [[12.321, -0.185, -0.175], [-0.185, 12.174, 0.107], [-0.175, 0.107, 12.493]], "sites_fractional": [["O", 0.874, 0.8925, 0.9945], ["O", 0.3861, 0.9757, 0.4059], ["O", 0.2168, 0.0706, 0.5641], ["O", 0.1338, 0.5807, 0.0507], ["O", 0.9693, 0.5052, 0.6913], ["O", 0.7341, 0.1329, 0.3085], ["O", 0.3906, 0.8318, 0.8363], ["Si", 0.3236, 0.368, 0.6485], ["O", 0.5645, 0.4874, 0.278], ["O", 0.5897, 0.1011, 0.4381], ["O", 0.6869, 0.4735, 0.9703], ["O", 0.6878, 0.7148, 0.4944], ["O", 0.6364, 0.1834, 0.8434], ["O", 0.6083, 0.6156, 0.1049], ["Si", 0.2301, 0.3698, 0.8737], ["O", 0.0906, 0.925, 0.9697], ["Si", 0.7298, 0.6803, 0.8112], ["Si", 0.2766, 0.7696, 0.8012], ["O", 0.0724, 0.8439, 0.5515], ["O", 0.1863, 0.8659, 0.7819], ["O", 0.0525, 0.0576, 0.1424], ["Si", 0.2838, 0.1683, 0.5036], ["Si", 0.3628, 0.9506, 0.2801], ["Si", 0.9274, 0.5402, 0.8972], ["Si", 0.6454, 0.2018, 0.3718], ["O", 0.0796, 0.7654, 0.3625], ["Si", 0.556, 0.6102, 0.2228], ["O", 0.9918, 0.4014, 0.3546], ["O", 0.7011, 0.9866, 0.9029], ["Nb", 0.9961, 0.9244, 0.0913], ["Si", 0.1558, 0.6005, 0.9249], ["Si", 0.0985, 0.7166, 0.2465], ["O", 0.8117, 0.092, 0.1161], ["O", 0.6397, 0.9373, 0.1564], ["O", 0.7751, 0.807, 0.8203], ["O", 0.0744, 0.2513, 0.2742], ["Nb", 0.7614, 0.9923, 0.2372], ["O", 0.6407, 0.5054, 0.5333], ["O", 0.4441, 0.3722, 0.137], ["O", 0.3339, 0.3397, 0.9503], ["Si", 0.5174, 0.0885, 0.5406], ["O", 0.3583, 0.6469, 0.4061], ["Nb", 0.3368, 0.6487, 0.5612], ["O", 0.8872, 0.9206, 0.211], ["O", 0.9201, 0.5595, 0.027], ["O", 0.2297, 0.1929, 0.3858], ["Nb", 0.1412, 0.3431, 0.4078], ["O", 0.2527, 0.3399, 0.7514], ["O", 0.6843, 0.6502, 0.6929], ["O", 0.4965, 0.6481, 0.5845], ["Si", 0.3417, 0.6904, 0.2844], ["Si", 0.604, 0.0706, 0.9096], ["O", 0.8252, 0.5961, 0.839], ["Si", 0.6649, 0.3516, 0.0198], ["Nb", 0.9732, 0.4978, 0.5556], ["O", 0.5835, 0.1493, 0.6392], ["O", 0.3492, 0.8103, 0.543], ["O", 0.53, 0.8296, 0.4228], ["O", 0.1803, 0.6562, 0.5239], ["Si", 0.9837, 0.3425, 0.2395], ["O", 0.8372, 0.4268, 0.5233], ["O", 0.4771, 0.513, 0.9698], ["Si", 0.5495, 0.3702, 0.2195], ["Si", 0.9804, 0.0844, 0.7657], ["O", 0.0923, 0.4048, 0.5374], ["O", 0.2495, 0.1929, 0.1411], ["O", 0.7235, 0.8876, 0.3528], ["O", 0.5713, 0.0922, 0.0332], ["Si", 0.078, 0.7277, 0.4875], ["Nb", 0.0768, 0.9993, 0.5427], ["O", 0.2263, 0.4372, 0.3514], ["O", 0.2959, 0.6873, 0.7068], ["O", 0.5527, 0.2637, 0.2987], ["O", 0.1217, 0.3044, 0.909], ["O", 0.219, 0.4996, 0.878], ["Si", 0.8103, 0.9193, 0.8822], ["O", 0.0319, 0.4189, 0.145], ["O", 0.4576, 0.9102, 0.0247], ["Nb", 0.5825, 0.2654, 0.7268], ["O", 0.5455, 0.3162, 0.9654], ["Si", 0.4052, 0.9406, 0.9064], ["O", 0.9344, 0.4068, 0.8857], ["O", 0.1032, 0.0579, 0.8076], ["Si", 0.6248, 0.6309, 0.5769], ["O", 0.2325, 0.7071, 0.9082], ["O", 0.8747, 0.2841, 0.191], ["O", 0.2185, 0.6701, 0.2404], ["O", 0.2879, 0.9981, 0.9146], ["O", 0.7598, 0.2691, 0.0017], ["Si", 0.0224, 0.5457, 0.1098], ["O", 0.6311, 0.6626, 0.8957], ["O", 0.6551, 0.3593, 0.1472], ["Si", 0.9909, 0.2888, 0.899], ["O", 0.6835, 0.297, 0.4573], ["O", 0.6234, 0.6996, 0.2929], ["Si", 0.7123, 0.3972, 0.538], ["O", 0.0755, 0.8147, 0.1588], ["O", 0.038, 0.6082, 0.8652], ["O", 0.4475, 0.3242, 0.6876], ["O", 0.2663, 0.2905, 0.5533], ["O", 0.0113, 0.6194, 0.215], ["O", 0.9808, 0.0699, 0.6358], ["O", 0.4279, 0.6331, 0.2096], ["O", 0.4112, 0.1589, 0.5216], ["Si", 0.4429, 0.3868, 0.0069], ["Si", 0.5277, 0.9881, 0.1071], ["O", 0.4982, 0.9647, 0.5807], ["Si", 0.6455, 0.7844, 0.3902], ["Si", 0.8506, 0.2137, 0.0819], ["O", 0.4927, 0.025, 0.85], ["Nb", 0.168, 0.127, 0.2295], ["O", 0.6901, 0.3487, 0.6629], ["O", 0.2427, 0.9945, 0.2578], ["O", 0.366, 0.8212, 0.2647], ["O", 0.3315, 0.4899, 0.6027], ["O", 0.4517, 0.0156, 0.2058], ["O", 0.8898, 0.9978, 0.8104], ["Si", 0.4395, 0.8861, 0.4903], ["Si", 0.1663, 0.9602, 0.8705], ["O", 0.9722, 0.648, 0.5055], ["O", 0.9568, 0.2098, 0.7979], ["Si", 0.5992, 0.5706, 0.9844], ["O", 0.041, 0.0404, 0.4143], ["O", 0.9563, 0.2213, 0.007]]}, "run_times": ["r²SCAN and HSE06 on the channel's crystal in our DFT code (8 atoms): 8 s on 16 vCPUs (Intel Xeon).", "melt, quench and vibrations of the glass with PET-MAD, 6 runs (124 atoms): 2,899 to 3,081 s each on 4 vCPUs (AMD EPYC).", "r²SCAN relaxation of the glass in our DFT code, 6 runs (124 atoms): 140 to 520 s each on 16 vCPUs (AMD EPYC, Intel Xeon).", "levels of the glass in our DFT code, once with HSE06 and twice with dielectric-dependent PBE0, 6 runs (124 atoms): 265 to 949 s each on 16 vCPUs (AMD EPYC, Intel Xeon).", "melt and quench of the insulator on the channel with PET-MAD, 10 runs (273 atoms): 760 to 2,359 s each on 16 vCPUs (AMD EPYC, Intel Xeon).", "r²SCAN relaxation of the stack in our DFT code, 10 runs (369 atoms): 163 to 709 s each on 16 vCPUs (AMD EPYC, Intel Xeon)."]}